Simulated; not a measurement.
{"formula": "Y2C3", "space_group": "I-43d", "property": "core-level shift in X-ray photoemission", "of": {"line": "C 1s", "reference": "graphite, in space group 194"}, "method": {"name": "r²SCAN without spin–orbit coupling, with a core electron lifted to the Fermi level on one atom in a supercell of 40 atoms, and the valence electrons relaxed (ΔSCF). Our own script subtracts the reference crystal's result", "program": "VASP 6.6.1", "known_error": "In our tests on 43 lines of metals it missed the measured shifts by 0.3 eV on average, and Pd's and Pt's in intermetallics were about 0.6 too high."}, "notes": ["A positive shift is a higher binding energy than the reference's. The initial-state part is from the level's depth in the ground state, and the screening part is positive where the hole is screened less well than in the reference. Satellites, vibrations and surfaces are left out.", "The level's depth is from the crystal's own cell, and the screening part from two runs of the supercell with the same settings, with the hole and without. There the hole's atom is a species of its own, and the others may have softer PAW files.", "The reference was calculated at its measured structure."], "values": {"binding_energy_from_the_fermi_level_eV": 282.69, "binding_energy_shift_eV": -1.71, "initial_state_part_eV": -0.37, "screening_part_eV": -1.34, "counted_from": "the Fermi level", "reference_counted_from": "the Fermi level"}, "structure": {"cell": {"a": 8.243}, "sites": [["Y", "16c", 0.0501, 0.0501, 0.0501], ["C", "24d", 0.2944, 0, 0.25]], "relaxed_in": "r²SCAN", "starting_structure": "a calculated one from the Materials Project"}, "ground_state": {"method": "r²SCAN", "program": "our DFT code", "energy_above_hull_meV_per_atom": 70, "magnetic_order": "none"}, "run_times": {"this_property": ["VASP, r²SCAN ground state with its core levels, 2 runs: 23 s (4 atoms, 7,290 k-points) and 2.5 min (20 atoms, 7×7×7 k-mesh) on 16 vCPUs (AMD EPYC).", "VASP, r²SCAN ΔSCF core-level binding energy from a ground state and a core-hole run, 2 runs: 4.7 min (40 atoms, 54 k-points) and 6.3 min (96 atoms, 48 k-points) on 16 vCPUs (AMD EPYC).", "Together these used 3.7 vCPU-hours.", "Its runs, timed or not, include those on its reference."]}}